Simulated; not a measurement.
{"material": "amorphous Al₄₆La₂₄Y₁₉B₁₁ oxynitride with 41% N", "family": "silicate glasses and oxynitrides", "design": {"base": "Al", "second": "B", "second_percent": 11, "third": "Y", "third_percent": 19, "fourth": "La", "fourth_percent": 24, "nitrogen": 41}, "nominal_atomic_percent": {"Al": 20.49, "B": 4.9, "La": 10.69, "N": 22.74, "O": 32.72, "Y": 8.46}, "method": "The learned potential PET-MAD-S 1.6 cooled 6 melts of about 101 atoms (starting temperature 4000 to 4300 K) at 110 to 120 K/ps, with its pressure corrected to DFT's, to 45% of their starting temperature, and then to 300 K in a few ps. r²SCAN+rVV10 then relaxed each glass's atoms and volume at 0 K. Springs kept the hot anions from pairing. So fast a quench leaves more disorder than a real glass has, and the composition may really crystallise or unmix. VASP then calculated the cells in r²SCAN+rVV10 at one k-point, without spin. A cell counts as relaxed if no force is over 0.15 eV/Å. A learned potential proposes how the ions follow a strain or a field, and directions in which it slides are pinned. That can leave one cell's modulus a fifth too high. The moduli are Voigt's averages, an upper bound. Neighbours are counted within 1.32 times the cation's usual distance to its three nearest anions, and their means are over the cations. The mean bond length averages each kind of bond's median. The formation energy is from the elements' crystals and molecules, whose runs had their own cutoff and k-meshes, with no correction. The electrons' responses are plain r²SCAN's. The spectrum is of independent electrons on a finer mesh, with the empty bands raised by HSE06's shift. Tauc's line is fitted where α is 30,000 to 200,000 per cm, and no gap is given where it ends well below the cells' lowest transitions. The index is at 633 nm, from ε∞ in a finite field, with that spectrum's dispersion.", "check_against_measurements": {"summary": "Against measurements on dense films and bulk glasses of oxides and oxynitrides, this method's mean error, and its root-mean-square error in a change, were: density 1% low and 5% (45 cases); Young's modulus 18% low and 21% (29 cases); index 1% high and 3% (34 cases); dielectric constant κ 3% low and 37% (76 cases); Tauc gap 13% low and 23% (31 cases, and 1 with no value). Over amorphous materials of all sorts, they were 1% high and 2% for 50 bond lengths, and 1% high and 13% for 53 coordination numbers. No formation energy or thermal conductivity was compared.", "properties": {"density": {"bar": "met", "least_change_taken_as_resolved": "12%"}, "Young's modulus": {"bar": "missed, with an error in a change of 21% (23% among films), against a bar of 11% and 64% for predicting no change", "least_change_taken_as_resolved": "26%"}, "refractive index": {"bar": "missed, with an error in a change of 4.1% among films, against a bar of 3.5% and 19% for predicting no change", "least_change_taken_as_resolved": "7%"}, "dielectric constant κ": {"bar": "missed, with an error in a change of 37% (45% among films), against a bar of 15% and 90% for predicting no change", "least_change_taken_as_resolved": "57%"}, "Tauc gap": {"bar": "missed, with an error in a change of 23%, against a bar of 9% and 39% for predicting no change", "least_change_taken_as_resolved": "26%"}, "mean bond length": {"bar": "missed, with an error in a change of 2.7% among films, against a bar of 2% and 22% for predicting no change", "least_change_taken_as_resolved": "4%"}, "mean coordination number": {"bar": "missed, with an error in a change of 13% (15% among films), against a bar of 10% and 69% for predicting no change", "least_change_taken_as_resolved": "17%"}}}, "caution": "Some of these results are doubtful; see the notes after them.", "density_g_per_cm3": {"mean": 4.461, "standard_error": 0.032, "cells": 6}, "youngs_modulus_gpa": {"mean": 106.672, "standard_error": 4.44, "cells": 6}, "refractive_index": {"mean": 2.047, "standard_error": 0.007, "cells": 4}, "static_dielectric_constant": {"mean": 16.348, "standard_error": 0.654, "cells": 4}, "tauc_gap_ev": {"mean": 3.93, "standard_error": 0.046, "cells": 4}, "mean_coordination": {"mean": 4.893, "standard_error": 0.04, "cells": 6}, "mean_bond_length_angstrom": {"mean": 2.152, "standard_error": 0.006, "cells": 6}, "formation_energy_ev_per_atom": {"mean": -2.547, "standard_error": 0.005, "cells": 6}, "reuss_lower_bound_on_youngs_modulus_gpa": 98.014, "neighbours": {"Al": {"N": {"number": 1.96, "median_distance_angstrom": 1.865}, "O": {"number": 2.137, "median_distance_angstrom": 1.797}}, "B": {"N": {"number": 1.933, "median_distance_angstrom": 1.436}, "O": {"number": 0.767, "median_distance_angstrom": 1.404}}, "La": {"N": {"number": 2.554, "median_distance_angstrom": 2.554}, "O": {"number": 4.0, "median_distance_angstrom": 2.523}}, "N": {"Al": {"number": 1.761, "median_distance_angstrom": 1.865}, "B": {"number": 0.42, "median_distance_angstrom": 1.436}, "La": {"number": 1.203, "median_distance_angstrom": 2.554}, "Y": {"number": 0.855, "median_distance_angstrom": 2.41}}, "O": {"Al": {"number": 1.338, "median_distance_angstrom": 1.797}, "B": {"number": 0.116, "median_distance_angstrom": 1.404}, "La": {"number": 1.313, "median_distance_angstrom": 2.523}, "Y": {"number": 0.949, "median_distance_angstrom": 2.301}}, "Y": {"N": {"number": 2.314, "median_distance_angstrom": 2.41}, "O": {"number": 3.686, "median_distance_angstrom": 2.301}}}, "spectrum": {"note": "Near and below the gap it includes the defect states that so fast a quench leaves.", "photon_energy_ev": [2.9, 3.4, 3.9, 4.4, 4.9, 5.4, 5.9, 6.4, 6.9], "epsilon_2": [0.0, 0.001, 0.038, 0.272, 0.862, 1.765, 2.585, 3.079, 3.494]}, "notes_on_the_results": {"known_limit": "Over the 6 cells of amorphous Al₄₆La₂₄Y₁₉B₁₁ oxynitride with 41% N, 9 of the 30 B atoms have only two neighbours. The learned potential's fast quench often leaves such atoms, so boron's coordination here, and the properties that depend on it, needn't be a real glass's.", "remarks": ["HSE06's highest filled and lowest empty levels at Γ, which may be a defect's, lie 3.63, 3.37, 3.63, 3.57 eV apart in the cells. It puts the six levels on each side of the gap 0.91 eV further apart, on average, than r²SCAN does.", "Tauc's line is fitted to the cells' mean r²SCAN spectrum of independent electrons, raised by that much, where α is 30,000 to 200,000 cm⁻¹. α first reaches 10,000 cm⁻¹ at 4.15 eV and 100,000 cm⁻¹ at 5.00 eV.", "The cells' own indices are 2.034, 2.041, 2.067, 2.045, and those cells' mean density is 4.425 g/cm³."]}, "run_times": ["melt and quench on the learned potential PET-MAD-S 1.6 (with VASP's single points, to correct its pressure), 6 runs (101 atoms): 5,597 to 9,266 s each on 4 vCPUs (AMD EPYC, Intel Xeon).", "r²SCAN+rVV10 relaxation in VASP, 6 runs (101 atoms): 414 to 1,447 s each on 16 vCPUs (AMD EPYC).", "r²SCAN response to a field in VASP, 4 runs (101 atoms): 1,700 to 3,010 s each on 16 vCPUs (AMD EPYC).", "r²SCAN+rVV10 force constants in VASP, 4 runs (101 atoms): 809 to 1,157 s each on 16 vCPUs (AMD EPYC, Intel Xeon).", "r²SCAN+rVV10 elastic constants in VASP, 6 runs (101 atoms): 821 to 1,356 s each on 16 vCPUs (AMD EPYC, Intel Xeon).", "HSE06 levels in VASP, 4 runs (101 atoms): 262 to 534 s each on 16 vCPUs (AMD EPYC).", "r²SCAN optical spectrum in VASP, 4 runs (101 atoms): 910 to 1,420 s each on 16 vCPUs (AMD EPYC)."]}